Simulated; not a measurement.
{"formula": "SrTeS3", "space_group": "P2_12_12_1", "property": "refractive index and optical absorption", "method": {"name": "r²SCAN+rVV10 by independent particles, moved to HSE06's gap, without excitons, local fields, phonons or spin–orbit coupling", "program": "dft", "known_error": "In our tests on 54 crystals with direct gaps over 1.2 eV, it missed the refractive index measured below the gap by 3% on average, while Abbe numbers were about a quarter too high, and absorption near the edge was often only half the measured."}, "notes": ["If p, d or f levels of Te form a band edge, spin–orbit coupling mixes them, which can brighten a weak or forbidden transition, though not one that parity forbids, and can shrink the spread between polarisations.", "The onsets share the error of HSE06's gap. In our tests on 150 semiconductors to which it gave 1 to 4 eV, HSE06 missed the measured gap by 0.3 eV on average, and was up to about 1 eV too narrow in ionic ones.", "The remaining notes are on the crystal's structure and ground state.", "The gap in r²SCAN+rVV10 is typically 20 to 30% too narrow, by our tests."], "caution": "Some of these results are doubtful; see the notes after them.", "structure": {"cell": {"a": 4.271, "b": 8.147, "c": 14.368}, "sites": [["Sr", "4a", 0.0148, 0.1566, 0.1652], ["Te", "4a", 0.1091, 0.4051, 0.5741], ["S", "4a", 0.0094, 0.7787, 0.1377], ["S", "4a", 0.0178, 0.56, 0.7137], ["S", "4a", 0.0402, 0.4037, 1.0001]], "relaxed_in": "r²SCAN+rVV10", "starting_structure": "a guess, made by putting other elements into another crystal's structure, and relaxing or resizing it with learned potentials"}, "values": {"refractive_index_at_long_wavelengths": 2.73, "electronic_permittivity": 7.46, "refractive_index_at_589_nm": 3.04, "refractive_index_at_589_nm_by_polarisation": {"along a": 3.08, "along b": 3.01, "along c": 3.03}, "birefringence_at_long_wavelengths": 0.034, "birefringence_at_589_nm": 0.073, "abbe_number": null, "onset_of_direct_absorption_at_1_per_μm_eV": 2.67, "onset_above_band_gap_eV": 0.59, "onset_of_direct_absorption_at_10_per_μm_eV": 3.0, "direct_absorption_at_589_nm_per_μm": 0, "efficiency_of_an_ideal_solar_cell_0.5_μm_thick_by_direct_absorption_percent": 7.4}, "ground_state": {"method": "r²SCAN+rVV10", "program": "dft", "energy_above_hull_meV_per_atom": 0, "magnetic_order": "none"}, "notes_on_the_results": {"notes": ["Every transition is moved up by 0.52 eV, which makes the least direct gap 2.41 eV, as in HSE06. The band gap in HSE06 is 2.08 eV, and without phonons nothing is absorbed between the two.", "The transition across r²SCAN+rVV10's least direct gap, at Γ, is forbidden or nearly so: its Kane energy 2|p|²/m is under 0.01 eV. The first transition at that point whose mean Kane energy is 1 eV or more lies 0.77 eV higher.", "Some polarisation reaches 1 per μm at 2.66 eV, and at 2.75 eV all of them do, a spread of 0.09 eV. By axis, it is first reached at 2.75 eV along a, 2.66 eV along b and 2.66 eV along c.", "Up to 9 eV, the mean ε₂, smoothed by 0.1 eV, has peaks of 12 at 4.0 eV and 7.9 at 7.3 eV.", "The mean index rises by 0.3608 from 656 to 486 nm, for an Abbe number of 5.7, which doesn't count, since the crystal absorbs at or near those wavelengths.", "Sunlight (AM1.5G) offers 12.8 mA/cm² above the band gap of 2.08 eV, of which a film 500 nm thick on a mirror, with no reflection at its front, absorbs 4.6 by direct transitions. With only the radiative loss of a perfect absorber with that gap, a film's efficiency would be 7.4%. With so indirect a gap a real film also absorbs with a phonon's help, as silicon does, and could be far more efficient.", "Spin–orbit coupling, which is left out, narrows the least direct gap by 0.07 eV, and may move the onsets by as much.", "The remaining notes are on the crystal's structure and ground state.", "Only estimates put some other structures of this formula higher, so one may still be lower. They rest partly on a stored DFT result in the DFT code's r²SCAN, shifted by a fit to the scale of the DFT code's r²SCAN+rVV10, and partly on a structure that a learned potential relaxed, and DFT didn't."]}, "run_times": {"this_property": ["HSE06 single point with band energies (20 atoms, 30 k-points, bands at 7 k-points): 35 s on 32 vCPUs (AMD EPYC).", "r²SCAN+rVV10 single point with independent-particle optics (20 atoms, 36 k-points, 18-point k-mesh for the optics, 199 bands, k·p interpolation between the k-points): 2.2 min on 4 vCPUs (AMD EPYC).", "r²SCAN+rVV10 single point with independent-particle optics (20 atoms, 36 k-points, 1 k-point for the optics, 55 empty bands): 69 s on 4 vCPUs (AMD EPYC).", "Together these used 32 vCPU-minutes."]}}